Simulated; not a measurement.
{"fragment": "COH", "formula": "CHO", "face": "hexagonal MoSi₂(10-11)", "about": "Part of a network of reactions for the thermal atomic layer deposition of MoSi2 on itself. The slab was cut from the crystal at rev-vdW-DF2's lattice (a = 4.612, c = 6.600 Å), and is 6.8 Å thick, with its lowest 45% of atoms held and Si outermost. In rev-vdW-DF2 it had the lowest surface energy, by only 0.7%, of 24 endings of 6 low-index faces that aren't polar, each in its smallest cell, at chemical potentials midway between those of the film's equilibria with its two neighbouring solids. In rev-vdW-DF2's tests of this slab with Cl, CO and an adatom, a finer k-mesh than the energies' moved an energy of adsorption by up to 0.02 eV (1.5%), a wider cell (where the site was the same) by 0.02 eV (1.3%), and more held layers by 0.03 eV (2.0%), where the percentages are of those energies' mean size. The solid MoSi2 of a cycle's reactions is the usual form, against which this one's static energy is +0.028 eV an atom in rev-vdW-DF2. The film is taken to be this form of the crystal, though it may grow in another, or be amorphous.", "method": "Plane-wave PAW DFT. rev-vdW-DF2 made the structures and vibrations, from starts that learned potentials proposed, and r²SCAN+rVV10, optB88-vdW and RPBE are single points on those structures. optB88-vdW is close kin to rev-vdW-DF2, so their agreement shows little, and RPBE has no dispersion, so it binds large fragments too weakly. A star marks what is adsorbed. Each fragment is alone in its cell on a clean face, where a film that grows is crowded and rough. Energies are electronic, with no zero-point energy unless they say so. The slab is Mo18Si42, with its lowest 27 atoms held, in a cell of 1.07 nm² by 22.5 Å, with a dipole correction. Its k-mesh is 2×2 shifted for structures and 3×3 for energies, which are extrapolated from a Gaussian smearing of 0.2 eV. Each energy had a search for lower electronic states. rev-vdW-DF2's also tested for a magnet, and the other methods have spin only where it found one. Free molecules and solids were relaxed in rev-vdW-DF2 too, in cells and meshes of their own, and each method has one cutoff for them and the slab. Atoms count as bonded within 1.22 times the sum of their covalent radii plus 0.1 Å, and hollows of different stacking aren't told apart. Wavenumbers are with the slab held still, so by the reduced mass the stretch of a bond to one of its atoms is too low, by up to about half where that atom is much the lighter.", "search": "The learned potential PET-MAD relaxed 40 starts, which were made by docking it at random sites. It then tried 16 changes to the lowest. Another learned potential relaxed 96 more starts. DFT relaxed 5 of the proposed structures.", "known_errors": ["Against 9 binding energies of H, O and small molecules on Ru, Rh and Ir, derived from measurements, the mean absolute error was 0.33 eV (29% of the mean size) in rev-vdW-DF2, 0.49 (43%) in r²SCAN+rVV10, 0.33 (29%) in optB88-vdW and 0.29 (25%) in RPBE. In rev-vdW-DF2, all of them were too strong. RPBE's error is mostly that of NH₃ and two alkanes, which it binds too weakly or not at all. In rev-vdW-DF2, 7 differences between them of over 0.2 eV (0.61 on average) were 25% off, and 100% had the right sign. So rev-vdW-DF2 missed our pass mark (0.2 eV and 25%, with differences under 50% off and 85% right in sign). Trends between faces are barely tested. No measured case had a halogen, a precursor or a large ligand, or was on Mo or a compound.", "A random 75 early fragments were searched again, about three times as hard and from another seed. In rev-vdW-DF2 that found a state over 0.1 eV lower (3% of a mean formation energy) in 6 of them, by at most 0.8 eV. The larger ones among them had had about 50 to 65 starts on PET-MAD, where later ones have 112."], "first_starts_that_became_something_else_on_PET-MAD": {"CO* + H*": 1}, "formation_energy_eV": {"reaction": "CH4(g) + H2O(g) → COH* + 2.5 H2(g)", "rev-vdW-DF2": 1.89, "r²SCAN+rVV10": 2.08, "optB88-vdW": 1.85, "RPBE": 2.48, "range": "0.63 eV, 30% of their mean size (0.23 eV without RPBE)", "signs": "agree"}, "in_rev-vdW-DF2": {"bonded": "C to 1 Mo and 1 Si", "bonds_to_the_slab_Å": {"C1–Si(s)": [1.91], "C1–Mo(s)": [2.06]}, "own_bonds_Å": {"C1–O2": 1.33, "O2–H3": 0.98}, "bader_charge_e": -0.82, "bader_charges_e": {"C1": -0.3, "O2": -1.08, "H3": 0.56}, "work_function_eV": {"clean": 5.07, "with_it": 4.81}, "d_band_centre_of_the_bonded_atoms_when_clean_eV": -0.1, "largest_move_of_a_slab_atom_Å": 0.48, "wavenumbers_cm-1": "71 214 354 402 574 594 1189 1263 3457", "poses_and_their_eV_above_it_on_the_structures_mesh": [["C to 1 Mo and 1 Si", 0.0], ["C to 1 Mo and 2 Si", 0.15], ["C to 1 Mo and 3 Si", 0.2], ["C to 1 Mo and 3 Si", 0.25], ["C to 1 Mo and 2 Si; O to 1 Si", 0.58]], "structure_Å": "C1 0.00 0.00 0.60; O2 0.43 -0.14 1.85; H3 1.32 0.26 1.93; Mo(s) 0.82 0.73 -1.15; Si(s) -1.70 -0.73 0.11"}, "run_times": ["a search for a fragment's poses with the learned potential PET-MAD (63 atoms): 140 s on 16 vCPUs (AMD EPYC).", "relaxations with a learned potential, and not DFT (63 atoms): 19 s on one shared H100.", "rev-vdW-DF2 relaxation of a slab, 6 runs (60 to 63 atoms): 35 to 176 s each on 16 vCPUs (AMD EPYC, Intel Xeon).", "rev-vdW-DF2 single point on a slab, with a search for lower electronic states, 3 runs (60 to 63 atoms): 17 to 1,316 s each on 16 vCPUs (AMD EPYC, Intel Xeon).", "r²SCAN+rVV10 single point on a slab, with a search for lower electronic states, 2 runs (60 to 63 atoms): 61 to 151 s each on 16 vCPUs (AMD EPYC).", "optB88-vdW single point on a slab, with a search for lower electronic states, 2 runs (60 to 63 atoms): 76 to 101 s each on 16 vCPUs (Intel Xeon).", "RPBE single point on a slab, with a search for lower electronic states, 2 runs (60 to 63 atoms): 34 to 42 s each on 16 vCPUs (Intel Xeon).", "rev-vdW-DF2 force constants of an adsorbate by finite differences in the DFT code (63 atoms): 192 s on 16 vCPUs (AMD EPYC)."]}